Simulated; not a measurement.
{"formula": "MnCr2WO8", "space_group": "Cmmm", "property": "band gap", "method": {"name": "HSE06, without phonons or spin–orbit coupling, but for the values that name the coupling", "program": "our DFT code", "known_error": "In our tests on 44 magnetic insulators of 3d metals, HSE06 missed the measured gap, mostly an edge of absorption, by 0.7 eV on average, and was usually too wide."}, "notes": ["Whether the gap is direct is judged in the zone of the magnetic cell, which is twice as large as the crystal's primitive cell and folds its bands.", "That is with the moments along c, and is only an estimate, since a magnet's band edges may be other states in the two methods.", "The remaining notes are on the crystal's structure and ground state.", "r²SCAN+U can choose the wrong magnetic order, or give one to a crystal that really has none."], "values": {"band_gap_eV": 1.69, "gap_type": "indirect, but nearly direct", "least_direct_gap_eV": 1.71, "band_gap_with_spin_orbit_eV": 1.68, "sizes_of_the_largest_moments_within_atomic_spheres_μB": {"Mn": 2.62, "Cr": 2.36}}, "structure": {"cell": {"a": 6.347, "b": 6.492, "c": 5.895}, "sites": [["Mn", "2a", 0, 0, 0], ["Cr", "4l", 0, 0.5, 0.241], ["W", "2d", 0, 0, 0.5], ["O", "4g", 0.2954, 0, 0], ["O", "4h", 0.3004, 0, 0.5], ["O", "8n", 0, 0.192, 0.2526]], "relaxed_in": "r²SCAN+U (U = 1.7 eV on Mn, 1 eV on Cr and 3 eV on W)", "starting_structure": "a calculated one from the Alexandria database"}, "ground_state": {"method": "r²SCAN+U", "program": "our DFT code", "energy_above_hull_meV_per_atom": 41, "band_gap_eV": 0.77, "band_gap_with_spin_orbit_eV": 0.76, "magnetic_order": "antiferromagnetic"}, "repeats": [{"of": "a hybrid functional", "report": ["VASP repeated HSE06 on the ground state's structure, at the same band edges, and found a gap of 1.72 eV. It ran on a coarse k-mesh. Its gap is corrected by the change in our DFT code's from that mesh to a finer one, which is under 0.01 eV and is included in that figure.", "Moments in HSE06: Mn 2.63 (2.62 before), Cr 2.36 (2.31 before) μB, with a net moment of 0.00 μB per formula unit."], "run_times": {"this_calculation": ["Our DFT code, HSE06 single point with band energies (24 atoms, 2 k-points, bands at 2 k-points, spin-polarised): 23 s on 16 vCPUs (Intel Xeon)."]}}], "notes_on_the_results": {"notes": ["The gap with spin–orbit coupling is HSE06's, less the 0.01 eV that the coupling takes from the gap in r²SCAN+U on this structure."]}, "run_times": {"this_property": ["Our DFT code, HSE06 single point with band energies (24 atoms, 30 k-points, bands at 9 k-points, spin-polarised): 35 s on 16 vCPUs (AMD EPYC)."]}}